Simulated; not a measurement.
{"formula": "C4H4CuN4O6", "space_group": "Pmna", "property": "electronic permittivity and Born charges", "method": {"name": "HSE06 perturbation theory, with the ions held, on the structure from r²SCAN+rVV10, in its magnetic order and averaged over that order's domains", "program": "dft", "known_error": "In our tests of HSE06 on 15 magnetic insulators, beside four in which it gave no value or didn't finish, the electronic permittivity was typically 6% from the measured one, and no crystal's mean error was much over 10%, except in two compounds of Eu, whose values were 20 and 51% too high, but no tested crystal was molecular or hydrogen-bonded or was made of layers or chains."}, "notes": ["The indices and the reflectance, at normal incidence, hold well below the gap and above the vibrations, and the polarisability is by Clausius and Mossotti's relation. A single permittivity is a mean over directions, and the single index and the reflectance follow from the mean electronic permittivity. The principal indices are listed lowest first, and the birefringence is their spread.", "Tensors have x along a and y in the plane of a and b, and a Born tensor is that of the atom at its site's listed position, with a row for each direction of the field. An element's sites are numbered in the structure's order.", "The structure's stability wasn't tested in HSE06.", "The remaining notes are on the crystal's structure and ground state.", "Without a U, the gap in r²SCAN+rVV10 of a compound with moments on an open d shell can be several times too narrow.", "r²SCAN+rVV10 can choose the wrong magnetic order, or give one to a crystal that really has none."], "values": {"electronic_permittivity": 2.76, "refractive_index": 1.66, "principal_refractive_indices": [1.624, 1.657, 1.703], "birefringence": 0.078, "reflectance_below_the_gap": 0.062, "electronic_polarisability_Å3_per_formula_unit": 17.2, "electronic_permittivity_tensor": [[2.75, 0, 0], [0, 2.64, 0], [0, 0, 2.9]], "born_charges_e": [{"site": "Cu", "mean": 1.87, "tensor": [[2.29, 0, 0], [0, 1.27, -0.83], [0, -0.48, 2.05]]}, {"site": "C", "mean": 0.04, "tensor": [[0.03, -0.19, 0.12], [0.59, -0.03, 0.11], [-0.58, 0.18, 0.13]]}, {"site": "O1", "mean": -1.1, "tensor": [[-0.43, 0, 0], [0, -1.65, 0.51], [0, 0.62, -1.22]]}, {"site": "O2", "mean": -1.05, "tensor": [[-0.3, 0, 0], [0, -0.78, 0.39], [0, 0.57, -2.08]]}, {"site": "O3", "mean": -1.05, "tensor": [[-0.5, 0, 0], [0, -1.25, -0.4], [0, -0.42, -1.39]]}, {"site": "N1", "mean": -0.23, "tensor": [[-0.62, 0, 0], [0, 0.01, 0.26], [0, 0.31, -0.08]]}, {"site": "N2", "mean": 2.01, "tensor": [[0.3, 0, 0], [0, 2.58, -0.1], [0, -0.62, 3.14]]}, {"site": "H", "mean": 0.2, "tensor": [[0.17, 0.03, -0.02], [0, 0.26, -0.01], [0.03, -0.07, 0.17]]}]}, "structure": {"cell": {"a": 6.624, "b": 5.085, "c": 11.557}, "sites": [["Cu", "2a", 0, 0, 0], ["C", "8i", 0.1045, 0.1731, 0.4357], ["O", "4h", 0, 0.0137, 0.8272], ["O", "4h", 0, 0.3309, 0.7015], ["O", "4h", 0, 0.4194, 0.886], ["N", "4e", 0.2941, 0, 0], ["N", "4h", 0, 0.2625, 0.8032], ["H", "8i", 0.19, 0.3102, 0.3836]], "relaxed_in": "r²SCAN+rVV10", "starting_structure": "a measured one from the Crystallography Open Database"}, "ground_state": {"method": "r²SCAN+rVV10", "program": "dft", "energy_above_hull_meV_per_atom": 595, "magnetic_order": "antiferromagnetic"}, "run_times": {"this_property": ["HSE06 single point (76 atoms, 6 k-points, spin-polarised): 87 s on 16 vCPUs (AMD EPYC).", "HSE06 DFPT permittivity and Born charges with their ground state (76 atoms, 6 k-points, further k-points of its own for the field's response, spin-polarised): 13 min on 32 vCPUs (AMD EPYC).", "Together these used 7.1 vCPU-hours."]}}